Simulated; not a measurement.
{"subject": "A step of wet etching: the Si–Si bond of Si(OH)F–Si on an edge of a ten-atom cage cut from silicon and capped with H, as on a (100) face, attacked in water by H₂O₂ with HCl, as an oxidant, with 3 further water molecules", "context": "The cluster is a free molecule that stands for one site of silicon, with no lattice to hold it. The etchant is met in the SC-2 clean. Clusters and etchants are crossed systematically, so this needn't be a workable etch, and one step's rate isn't a film's etch rate.", "cluster_smiles": "O[Si:1]1(F)[SiH]2[SiH2][SiH]3[SiH2][SiH]([SiH2]2)[SiH2][SiH:2]1[SiH2]3", "etchant_smiles": "[OH:3][OH:4].Cl", "numbered_atoms": "1 is the centre, 2 leaves it, and 3 or an atom like it attacks, and parts from 4. Protons on N, O, S and halogens are free to move, so the names are of the starting forms.", "total_charge": 0, "method": {"search": "A learned potential (OrbMol-v2), with a correction for the solvent that we fitted to DFT, searched at random for the complexes, intermediates and saddles, with protons passing directly or by way of the other molecules. It kept only paths on which the named etchant breaks the named bond, though a water may bind the centre too, and which leave the cluster's other bonds whole. So an attack by another of the molecules, on another bond or on a capping group may be faster. Most of that search ran on a quicker network that we taught to copy the potential, which then refined the lowest. All structures are closed shells, so no path by way of radicals, or of the solid's own electrons and holes, was searched.", "structures_and_vibrations": "B3LYP-D4 in PySCF, in a C-PCM continuum of water with SMD's radii (but at least 2 Å for metals), then converged the lowest candidates, followed each saddle downhill to both its ends by relaxations in short steps, and gave the vibrations, by differences of its forces. Its basis is def2-SVP on H to F, and def2-TZVP on heavier atoms without the main groups' f functions, with diffuse functions on N, chalcogens and halogens. Every structure, vibration and energy here is from DFT or beyond. ", "energies": "Final energies are single points by PySCF, in the def2-TZVPD basis with density fitting, in SMD's continuum of water at 25 °C, with SMD18's radii for Br and I and at least 2 Å for each metal. Elements past Kr have def2's scalar-relativistic core potentials, and there is no other relativity, no spin–orbit coupling and no counterpoise correction. The second continuum is C-PCM, with 1.2 times the van der Waals radii (1.32 Å for H, and at least 2.4 Å for metals) and no surface tensions. The values in a vacuum are on the same structures. There most ions with two or more negative charges don't bind their last electrons, which only the basis holds in. CCSD(T) is a composite estimate of its basis limit in a vacuum, with ωB97M-V's solvation energy added: Hartree–Fock in quadruple zeta, MP2's correlation extrapolated from triple and quadruple zeta (both by PySCF), and Psi4's DLPNO-CCSD(T) less its local MP2 in triple zeta, with its normal cut-offs, but for a tight one on pairs and looser ones on triples. The bases are jun-cc-pV(n+d)Z for H, B to F and Al to Cl, cc-pwCVnZ for the d block, and aug-cc-pwCVnZ less its highest diffuse shell for the heavier p block, with core potentials from Cu on. The d block's outer cores and the heavier p block's d shells are correlated, and other cores are frozen. On 14 small reactions of ours, the local approximation was 0.014 eV (0.6% of their mean size) from canonical CCSD(T) on average, and at most 0.04 eV (3%), and bound every complex a little too weakly.", "charges_and_bond_orders": "Charges, Wiberg's bond orders (both in intrinsic atomic orbitals) and frontier levels are ωB97M-V's in SMD. Atoms are numbered by their lines in that point's own structure, and angles are in degrees.", "free_energies": "A free energy adds to each method's energy the zero-point and thermal terms of a rigid rotor and harmonic oscillator, with Grimme's free-rotor entropy for soft modes, at 1 mol/L. Each state is the lowest arrangement that was found for it, with no symmetry number or entropy of conformers, so values are for one bond. Changes of conformer and of hydrogen bonds, the moves of protons away from an intermediate's centre or within the reactants' and products' complexes, and a metal's uptake of water are all taken to be fast.", "barriers_and_rates": "The barrier is the largest rise in free energy along the path, from the separate reactants, their complex, or any intermediate that is reached before that rise's top. B3LYP-D4, with estimated thermal terms, judges which minima off the path are so reached. But where such a minimum seemed deep enough to raise the barrier, and its way in lay within about 30 kJ/mol of that top, ωB97M-V at 25 °C settles it for all methods. Every method's barrier is along the path that is lowest by ωB97M-V, which needn't be its own lowest. Rates are Eyring's, with no tunnelling or recrossing. The continuum is that of pure water at 25 °C at every temperature, which is a rough stand-in for a hot or concentrated bath, and its own entropy is counted in the energy. Bringing molecules together costs a gas's entropy here, so a barrier from the separate reactants probably grows too fast with temperature, by roughly 15 kJ/mol in 100 K, and these rates give no reliable activation energy."}, "known_errors": "These calculations missed their check against measurements, in every method. On 31 measured rates of molecules in water, ωB97M-V's barriers are 13 kJ/mol (17%) off on average, which is over a hundredfold in rate. It orders 49 of 53 clearly different pairs of molecules' rates rightly, but its differences are about as far off as the measured ones are large. Against 19 etch rates of Si, Ge and their compounds, each taken as one site's barrier, it's 27 kJ/mol (30%) off, and orders only 16 of 21 clear pairs rightly, so it doesn't predict selectivities. Its 22 activation energies are 30 kJ/mol (51%) too low on average. No molecule tested an oxidation, fluoride's attack on Si, or any bond of Si or Ge but Si–O, and nothing tested HfO₂, ZrO₂, a low-k film or any III–V compound but AlN. For Si–Si and Si–H bonds, ωB97M-V's barriers are 4 kJ/mol (5%) off on average against five etch rates of silicon, in baths with no oxidant. In our oxidations by peroxides, ωB97M-V is on average 14 kJ/mol (about 12% of the barrier) above CCSD(T) at 100 highest saddles whose O–O is over 1.7 Å, by up to 49, but on average level with it at 292 shorter ones. So a barrier with a long O–O is probably too high, and its choice between two mechanisms with unlike O–O lengths is unreliable. The products' complex is the lowest oxidised form that was found, which may lie further steps beyond the last saddle. In our own tests, three new searches in place of the one, with an earlier and less thorough way of following them up, moved 102 barriers by 4 kJ/mol (6%) on average, 13 of them by over 10, and by at most 26. Converging and vibrating the structures again in a triple-zeta basis on every atom moved 21 smaller cases' barriers by 1.2 kJ/mol (1.4%) on average, and by at most 4. The forces leave out the grid's response. Adding it, on a finer grid, moved 34 structures' free energies by 0.3 kJ/mol on average (0.4% of a typical barrier), and by at most 3.", "separate_reactants": {"about": "The zero of every level is the cluster alone at 1 mol/L, and the etchant together with its waters at 1 mol/L, each in the continuum. That leaves out the coming together of Cl⁻, H₃O⁺ and H₂O₂ from a dilute bath, whose free energy is +42 kJ/mol by ωB97M-V at 1 mol/L, from three waters round each.", "cluster": {"centre": "Si2", "centre's_charge": 1.17, "centre's_neighbours": [{"atoms": "Si2–Si11", "group": "SiH(Si)(Si), which leaves", "length_ang": 2.345, "bond_order": 0.93, "charge": -0.03}, {"atoms": "Si2–O1", "group": "OH", "length_ang": 1.651, "bond_order": 0.8, "charge": -0.89, "hydrogen_bonds_accepted": 0, "angle_from_the_leaving_atom": 107}, {"atoms": "Si2–F3", "group": "F", "length_ang": 1.641, "bond_order": 0.6, "charge": -0.59, "hydrogen_bonds_accepted": 0, "angle_from_the_leaving_atom": 108}, {"atoms": "Si2–Si4", "group": "SiH(Si)(Si)", "length_ang": 2.351, "bond_order": 0.92, "charge": -0.05, "angle_from_the_leaving_atom": 113}], "highest_filled_eV": -9.118, "lowest_empty_eV": 0.292}, "etchant_with_its_waters": {"molecules": "H₂O₂ + Cl⁻ + H₃O⁺ + 2 H₂O", "highest_filled_eV": -9.955}}, "mechanism": "oxidation in several steps", "lowest_path_found": [{"point": "the reactants' complex", "molecules": "Si₁₀H₁₅OF + H₂O₂ + Cl⁻ + H₃O⁺ + 2 H₂O", "free_energy_at_25_C_kJ_per_mol": {"ωB97M-V": 14.2, "PBE0-D3(BJ)": 9.3, "r²SCAN-D4": 11.0, "LC-ωPBE-D3(BJ)": 13.6, "ωB97M-V in C-PCM": 14.4}, "energy_without_thermal_terms_by_ωB97M-V_kJ_per_mol": -43.7, "centre": "Si2", "centre's_charge": 1.12, "centre's_neighbours": [{"atoms": "Si2–Si11", "group": "SiH(Si)(Si), which leaves", "length_ang": 2.344, "bond_order": 0.94, "charge": -0.01}, {"atoms": "Si2–O1", "group": "OH", "length_ang": 1.649, "bond_order": 0.8, "charge": -0.87, "hydrogen_bonds_accepted": 1, "angle_from_the_leaving_atom": 107}, {"atoms": "Si2–F3", "group": "F", "length_ang": 1.657, "bond_order": 0.58, "charge": -0.57, "hydrogen_bonds_accepted": 1, "angle_from_the_leaving_atom": 109}, {"atoms": "Si2–Si4", "group": "SiH(Si)(Si)", "length_ang": 2.35, "bond_order": 0.93, "charge": -0.03, "angle_from_the_leaving_atom": 114}]}, {"point": "saddle 1", "what": "Between the two ends of its descents, Si2–O13 forms, H34 moves from O13 to O16 and H42 moves from O18 to O1.", "unstable_mode_per_cm": "419i", "that_mode_mostly_changes": ["O13–H34", "O16–H34"], "free_energy_at_25_C_kJ_per_mol": {"ωB97M-V": 48.4, "PBE0-D3(BJ)": 52.8, "r²SCAN-D4": 42.1, "LC-ωPBE-D3(BJ)": 48.1, "ωB97M-V in C-PCM": 50.9}, "energy_without_thermal_terms_by_ωB97M-V_kJ_per_mol": 1.5, "note": "By ωB97M-V, with the thermal terms, it lies under a neighbouring minimum, and so is no barrier from that side.", "centre": "Si2", "centre's_charge": 1.14, "centre's_neighbours": [{"atoms": "Si2–Si11", "group": "SiH(Si)(Si), which leaves", "length_ang": 2.364, "bond_order": 0.9, "charge": -0.02}, {"atoms": "Si2–O1", "group": "OH₂", "length_ang": 1.737, "bond_order": 0.6, "charge": -0.71, "hydrogen_bonds_accepted": 0, "angle_from_the_leaving_atom": 124}, {"atoms": "Si2–F3", "group": "F", "length_ang": 1.713, "bond_order": 0.48, "charge": -0.64, "hydrogen_bonds_accepted": 0, "angle_from_the_leaving_atom": 93}, {"atoms": "Si2–Si4", "group": "SiH(Si)(Si)", "length_ang": 2.351, "bond_order": 0.91, "charge": -0.01, "angle_from_the_leaving_atom": 114}, {"atoms": "Si2–O13", "group": "OH(O)", "length_ang": 1.938, "bond_order": 0.4, "charge": -0.43, "hydrogen_bonds_accepted": 0, "angle_from_the_leaving_atom": 88}], "other_changing_bonds": [{"atoms": "O1–H42", "length_ang": 1.065, "bond_order": 0.57}, {"atoms": "O13–H34", "length_ang": 1.206, "bond_order": 0.41}, {"atoms": "O16–H34", "length_ang": 1.209, "bond_order": 0.42}, {"atoms": "O18–H42", "length_ang": 1.414, "bond_order": 0.25}]}, {"point": "intermediate 1", "what": "an adduct", "molecules": "Si₁₀H₁₇O₃F + Cl⁻ + H₃O⁺ + 2 H₂O", "free_energy_at_25_C_kJ_per_mol": {"ωB97M-V": 53.0, "PBE0-D3(BJ)": 58.7, "r²SCAN-D4": 48.8, "LC-ωPBE-D3(BJ)": 54.9, "ωB97M-V in C-PCM": 53.7}, "energy_without_thermal_terms_by_ωB97M-V_kJ_per_mol": -1.5, "centre": "Si2", "centre's_charge": 1.15, "centre's_neighbours": [{"atoms": "Si2–Si11", "group": "SiH(Si)(Si), which leaves", "length_ang": 2.365, "bond_order": 0.89, "charge": -0.02}, {"atoms": "Si2–O1", "group": "OH₂", "length_ang": 1.765, "bond_order": 0.56, "charge": -0.69, "hydrogen_bonds_accepted": 0, "angle_from_the_leaving_atom": 125}, {"atoms": "Si2–F3", "group": "F", "length_ang": 1.726, "bond_order": 0.47, "charge": -0.64, "hydrogen_bonds_accepted": 0, "angle_from_the_leaving_atom": 92}, {"atoms": "Si2–Si4", "group": "SiH(Si)(Si)", "length_ang": 2.351, "bond_order": 0.91, "charge": -0.01, "angle_from_the_leaving_atom": 115}, {"atoms": "Si2–O13", "group": "O(O)", "length_ang": 1.849, "bond_order": 0.48, "charge": -0.49, "hydrogen_bonds_accepted": 1, "angle_from_the_leaving_atom": 88}], "imaginary_modes_counted_as_real_per_cm": ["33i"]}, {"point": "saddle 2", "what": "Between the two ends of its descents, Si11–O14 forms, Si2–Si11 breaks, O13–O14 breaks, H19 moves from O1 to O18 and H36 moves from O18 to O13.", "unstable_mode_per_cm": "259i", "that_mode_mostly_changes": ["O13–O14", "Si11–O14"], "free_energy_at_25_C_kJ_per_mol": {"ωB97M-V": 70.3, "PBE0-D3(BJ)": 64.9, "r²SCAN-D4": 38.5, "LC-ωPBE-D3(BJ)": 86.7, "ωB97M-V in C-PCM": 68.5}, "energy_without_thermal_terms_by_ωB97M-V_kJ_per_mol": 22.4, "centre": "Si2", "centre's_charge": 1.26, "centre's_neighbours": [{"atoms": "Si2–Si11", "group": "SiH(Si)(Si), which leaves", "length_ang": 2.466, "bond_order": 0.69, "charge": -0.02}, {"atoms": "Si2–O1", "group": "OH₂", "length_ang": 1.851, "bond_order": 0.44, "charge": -0.7, "hydrogen_bonds_accepted": 0, "angle_from_the_leaving_atom": 164}, {"atoms": "Si2–F3", "group": "F", "length_ang": 1.654, "bond_order": 0.56, "charge": -0.6, "hydrogen_bonds_accepted": 0, "angle_from_the_leaving_atom": 91}, {"atoms": "Si2–Si4", "group": "SiH(Si)(Si)", "length_ang": 2.356, "bond_order": 0.89, "charge": -0.05, "angle_from_the_leaving_atom": 103}, {"atoms": "Si2–O14", "group": "O(O)", "length_ang": 1.698, "bond_order": 0.69, "charge": -0.55, "hydrogen_bonds_accepted": 0, "angle_from_the_leaving_atom": 74}], "other_changing_bonds": [{"atoms": "Si11–O14", "length_ang": 2.582, "bond_order": 0.11}, {"atoms": "O13–O14", "length_ang": 1.574, "bond_order": 0.85}, {"atoms": "O18–H19", "length_ang": 1.568, "bond_order": 0.17}], "other_imaginary_modes_counted_as_real_per_cm": ["25i", "12i"]}, {"point": "the products' complex", "molecules": "Si₁₀H₁₅O₂F + H₃O⁺ + Cl⁻ + 3 H₂O", "free_energy_at_25_C_kJ_per_mol": {"ωB97M-V": -517.0, "PBE0-D3(BJ)": -498.1, "r²SCAN-D4": -510.5, "LC-ωPBE-D3(BJ)": -509.4, "ωB97M-V in C-PCM": -518.7}, "energy_without_thermal_terms_by_ωB97M-V_kJ_per_mol": -574.8, "centre": "Si2", "centre's_charge": 1.61, "centre's_neighbours": [{"atoms": "Si2–Si11", "group": "SiH(O)(Si)(Si), which leaves", "length_ang": 3.218, "bond_order": 0, "charge": 0.7}, {"atoms": "Si2–O1", "group": "OH", "length_ang": 1.634, "bond_order": 0.77, "charge": -0.89, "hydrogen_bonds_accepted": 1}, {"atoms": "Si2–F3", "group": "F", "length_ang": 1.625, "bond_order": 0.61, "charge": -0.59, "hydrogen_bonds_accepted": 0}, {"atoms": "Si2–Si4", "group": "SiH(Si)(Si)", "length_ang": 2.327, "bond_order": 0.9, "charge": -0.07}, {"atoms": "Si2–O14", "group": "O(Si)", "length_ang": 1.616, "bond_order": 0.76, "charge": -1.0, "hydrogen_bonds_accepted": 0}]}], "barrier": {"at_25_C_kJ_per_mol": {"ωB97M-V": 70.3, "PBE0-D3(BJ)": 64.9, "r²SCAN-D4": 48.8, "LC-ωPBE-D3(BJ)": 86.7, "ωB97M-V in C-PCM": 68.5}, "range_over_the_methods_kJ_per_mol": 37.9, "that_range_as_percent_of_ωB97M-V's_barrier": 54, "by_ωB97M-V_it_runs": "from the separate reactants to saddle 2", "its_parts_by_ωB97M-V_kJ_per_mol": {"energy_in_a_vacuum": 14.9, "the_continuum": 7.6, "zero_point_energy": -3.8, "thermal_enthalpy": 3.5, "minus_T_times_entropy": 48.1}, "the_same_rise_by_the_structures'_B3LYP-D4_kJ_per_mol": 65.1}, "rates": [{"celsius": 25, "barrier_by_ωB97M-V_kJ_per_mol": 70.3, "log10_of_the_rate_per_second_with_1_mol_per_L_of_etchant_with_its_parts_together": {"ωB97M-V": 0.5, "PBE0-D3(BJ)": 1.4, "r²SCAN-D4": 4.3, "LC-ωPBE-D3(BJ)": -2.4, "ωB97M-V in C-PCM": 0.8}}, {"celsius": 80, "barrier_by_ωB97M-V_kJ_per_mol": 80.2, "log10_of_the_rate_per_second_with_1_mol_per_L_of_etchant_with_its_parts_together": {"ωB97M-V": 1.0, "PBE0-D3(BJ)": 1.8, "r²SCAN-D4": 4.1, "LC-ωPBE-D3(BJ)": -1.4, "ωB97M-V in C-PCM": 1.3}}], "net_reaction": {"about": "That bond's reaction with the neutral reagent, between separate molecules in the continuum with no explicit water, each at 1 mol/L but for water, which is pure. The path's own products may differ from these, as by taking up water. Against eight measured equilibria, ωB97M-V's net reactions are 28 kJ/mol (109%) too favourable for the four in which HF replaces a borate's OH, and 6 (47%) off on average for the rest.", "smiles": "OO + O[Si]1(F)[SiH]2[SiH2][SiH]3[SiH2][SiH]([SiH2]2)[SiH2][SiH]1[SiH2]3 >> O + O[Si]1(F)O[SiH]2[SiH2][SiH]3[SiH2][SiH]([SiH2]2)[SiH2][SiH]1[SiH2]3", "free_energy_at_25_C_kJ_per_mol": {"ωB97M-V": -516.9, "PBE0-D3(BJ)": -491.8, "r²SCAN-D4": -508.2, "LC-ωPBE-D3(BJ)": -505.8, "CCSD(T)": -524.1, "ωB97M-V in C-PCM": -519.0}, "energy_without_thermal_terms_by_ωB97M-V_kJ_per_mol": -532.4}, "other_saddles_or_held_points": {"about": "These are the structures' own B3LYP-D4 energies, with no thermal terms, above the reactants' complex. None is on the paths above.", "list": [{"between": ["the reactants' complex", "an adduct"], "is_a_saddle": true, "energy_kJ_per_mol": 42.8, "changing_bonds_ang": ["Si–O 1.96", "O–H 1.20", "O–H 1.22"]}, {"between": ["the products' complex", "an adduct"], "is_a_saddle": true, "energy_kJ_per_mol": 67.9, "changing_bonds_ang": ["Si–Si 2.44", "Si–O 1.75", "Si–O 2.53", "O–O 1.60", "O–H 1.38", "O–H 1.08"]}, {"between": ["the reactants' complex", "the products' complex"], "is_a_saddle": true, "energy_kJ_per_mol": 75.7, "changing_bonds_ang": ["O–H 1.53", "Si–Si 2.50", "Si–O 1.74", "Si–O 2.50", "O–O 1.70", "O–H 1.50", "O–H 1.04", "O–H 1.03"]}]}, "starts_in_the_search": 8436, "series": ["A bond on an edge of a ten-atom cage cut from silicon and capped with H, as on a (100) face, in which what changes is the centre's groups", "Si(OH)F–Si on an edge of a ten-atom cage cut from silicon and capped with H, as on a (100) face with each etchant"], "structures_ang": {"the separate cluster": ["O 1.305 3.374 -0.833", "Si 0.378 2.084 -1.282", "F -0.307 2.451 -2.728", "Si 1.627 0.115 -1.586", "Si 2.592 -0.420 0.487", "Si 0.909 -0.690 2.102", "Si -0.546 -2.404 1.425", "Si -1.532 -1.852 -0.633", "Si 0.149 -1.584 -2.251", "Si -2.754 0.138 -0.391", "Si -1.330 1.868 0.309", "Si -0.308 1.303 2.346", "H 2.168 3.522 -1.252", "H 2.679 0.344 -2.618", "H 3.526 0.664 0.897", "H 3.372 -1.682 0.364", "H 1.534 -1.048 3.409", "H 0.208 -3.681 1.294", "H -1.606 -2.597 2.453", "H -2.453 -2.946 -1.059", "H -0.456 -1.234 -3.565", "H 0.896 -2.862 -2.410", "H -3.392 0.508 -1.685", "H -3.831 -0.058 0.618", "H -2.070 3.157 0.424", "H -1.351 1.124 3.393", "H 0.595 2.406 2.774"], "the reactants' complex": ["O 1.245 -0.928 -0.242", "Si -0.294 -0.342 -0.326", "F -0.882 -0.793 -1.808", "Si -0.378 2.004 -0.224", "Si -2.631 2.666 -0.260", "Si -3.803 1.669 1.514", "Si -2.797 2.274 3.547", "Si -0.562 1.554 3.583", "Si 0.606 2.586 1.826", "Si -0.516 -0.784 3.364", "Si -1.535 -1.420 1.345", "Si -3.755 -0.666 1.279", "O 0.857 -0.932 -3.986", "O 1.377 0.406 -3.997", "Cl 3.317 0.791 -1.613", "O 4.808 -1.598 -2.910", "O 1.817 -3.490 -1.013", "O 2.607 -2.803 -3.331", "H 1.978 -0.393 -0.662", "H 0.359 2.597 -1.372", "H -3.245 2.275 -1.559", "H -2.709 4.148 -0.140", "H -5.219 2.136 1.493", "H -3.542 1.659 4.680", "H -2.851 3.754 3.710", "H 0.066 1.935 4.881", "H 0.562 4.063 2.006", "H 2.032 2.158 1.835", "H 0.888 -1.279 3.386", "H -1.244 -1.400 4.507", "H -1.450 -2.895 1.146", "H -4.384 -1.065 -0.010", "H -4.522 -1.301 2.385", "H 0.142 -0.899 -3.313", "H 2.007 0.436 -3.225", "H 4.463 -0.769 -2.493", "H 2.309 -3.129 -2.393", "H 5.260 -1.311 -3.720", "H 2.519 -3.879 -0.467", "H 1.622 -2.609 -0.610", "H 3.526 -2.343 -3.210", "H 1.956 -2.084 -3.601"], "saddle 1": ["O -1.955 0.401 1.768", "Si -0.583 -0.101 0.829", "F 0.034 -0.822 2.256", "Si -0.606 -2.103 -0.402", "Si -0.149 -1.660 -2.662", "Si 1.879 -0.499 -2.885", "Si 3.608 -1.789 -1.957", "Si 3.172 -2.162 0.320", "Si 1.165 -3.378 0.465", "Si 3.099 -0.070 1.393", "Si 1.349 1.223 0.509", "Si 1.810 1.565 -1.767", "O -1.394 0.879 -0.633", "O -2.680 0.367 -1.060", "Cl -2.873 4.603 1.507", "O -1.710 3.256 -0.894", "O -2.272 -0.246 4.229", "O -3.937 1.745 1.129", "H -2.052 0.112 2.746", "H -1.889 -2.852 -0.269", "H -0.059 -2.935 -3.428", "H -1.248 -0.858 -3.275", "H 2.152 -0.265 -4.334", "H 4.907 -1.078 -2.123", "H 3.707 -3.091 -2.677", "H 4.283 -2.971 0.902", "H 0.893 -3.773 1.874", "H 1.343 -4.632 -0.322", "H 2.955 -0.237 2.864", "H 4.405 0.607 1.146", "H 1.250 2.530 1.224", "H 3.137 2.227 -1.914", "H 0.794 2.457 -2.391", "H -1.530 2.075 -0.710", "H -2.533 0.227 -2.015", "H -0.876 3.684 -1.150", "H -3.688 2.700 1.253", "H -2.047 3.731 -0.069", "H -3.213 -0.374 4.436", "H -1.849 -1.091 4.452", "H -4.006 1.613 0.167", "H -2.792 0.988 1.468"], "intermediate 1": ["O -1.982 0.325 1.710", "Si -0.546 -0.075 0.766", "F 0.041 -0.784 2.226", "Si -0.436 -2.089 -0.443", "Si 0.131 -1.676 -2.683", "Si 2.100 -0.400 -2.799", "Si 3.834 -1.619 -1.791", "Si 3.304 -2.017 0.462", "Si 1.333 -3.298 0.518", "Si 3.115 0.072 1.525", "Si 1.363 1.306 0.565", "Si 1.902 1.662 -1.691", "O -1.292 0.890 -0.623", "O -2.470 0.315 -1.252", "Cl -3.776 4.420 0.599", "O -1.482 3.335 -0.877", "O -2.377 -0.492 4.098", "O -4.069 1.386 0.683", "H -1.866 -1.293 4.300", "H -1.692 -2.891 -0.363", "H 0.387 -2.968 -3.383", "H -0.965 -0.988 -3.416", "H 2.441 -0.154 -4.232", "H 5.112 -0.859 -1.890", "H 4.024 -2.912 -2.507", "H 4.416 -2.788 1.094", "H 1.014 -3.695 1.917", "H 1.597 -4.553 -0.244", "H 2.909 -0.100 2.989", "H 4.412 0.786 1.343", "H 1.202 2.610 1.273", "H 3.211 2.369 -1.798", "H 0.885 2.511 -2.370", "H -1.419 2.264 -0.753", "H -3.205 0.691 -0.708", "H -2.296 3.714 -0.377", "H -4.932 1.074 0.995", "H -1.594 3.533 -1.825", "H -2.119 -0.025 2.666", "H -3.305 -0.745 4.237", "H -4.087 2.380 0.708", "H -2.824 0.778 1.353"], "saddle 2": ["O 0.068 -1.082 -2.538", "Si -0.133 -0.742 -0.730", "F -0.972 -2.166 -0.679", "Si -1.340 1.240 -1.135", "Si -0.064 3.053 -0.358", "Si 0.147 3.022 1.978", "Si -1.990 3.024 2.951", "Si -3.197 1.136 2.252", "Si -3.435 1.227 -0.077", "Si -2.015 -0.822 2.766", "Si 0.093 -0.762 1.726", "Si 1.251 1.060 2.631", "O 2.551 -0.560 -1.612", "O 1.534 -0.660 -0.415", "Cl 0.774 -3.791 -3.622", "O 2.963 -3.085 -1.748", "O 2.302 -3.957 0.568", "O 1.093 0.731 -4.066", "H 0.504 -0.394 -3.146", "H -1.573 1.435 -2.596", "H 1.285 3.016 -0.989", "H -0.722 4.321 -0.781", "H 0.898 4.233 2.425", "H -1.861 3.020 4.436", "H -2.730 4.260 2.568", "H -4.544 1.131 2.896", "H -4.169 2.463 -0.469", "H -4.229 0.061 -0.557", "H -1.874 -0.949 4.246", "H -2.801 -1.998 2.295", "H 0.793 -2.015 2.158", "H 1.296 1.006 4.121", "H 2.659 1.088 2.143", "H 3.258 -0.072 -1.152", "H 2.690 -3.441 -0.820", "H 1.988 0.516 -4.373", "H 2.890 -2.061 -1.711", "H 2.250 -3.391 -2.405", "H 1.834 -3.268 1.073", "H 1.669 -4.691 0.501", "H 0.284 -2.005 -2.885", "H 0.574 0.866 -4.875"], "the products' complex": ["O -0.147 -1.200 -2.041", "Si -1.425 -1.039 -1.036", "F -2.664 -1.834 -1.724", "Si -2.001 1.195 -0.736", "Si -0.076 2.303 0.028", "Si 0.490 1.710 2.228", "Si -1.350 2.170 3.612", "Si -3.165 0.817 2.989", "Si -3.788 1.334 0.783", "Si -2.576 -1.439 3.277", "Si -0.707 -1.974 1.958", "Si 1.086 -0.548 2.481", "O 3.222 0.224 -3.501", "O -1.147 -1.791 0.367", "Cl 2.166 -2.966 -1.231", "O 3.482 -0.126 -0.967", "O 0.734 0.706 -3.805", "O 3.276 -2.280 -4.077", "H 4.162 -2.653 -4.208", "H -2.408 1.753 -2.056", "H 1.053 2.003 -0.897", "H -0.321 3.771 -0.008", "H 1.648 2.555 2.643", "H -0.993 1.909 5.034", "H -1.727 3.606 3.487", "H -4.333 1.121 3.867", "H -4.309 2.729 0.766", "H -4.882 0.432 0.328", "H -2.236 -1.661 4.710", "H -3.723 -2.322 2.925", "H -0.312 -3.396 2.143", "H 1.426 -0.771 3.915", "H 2.284 -0.868 1.661", "H 2.234 0.484 -3.650", "H 3.059 -1.016 -0.896", "H 2.968 -2.631 -3.205", "H 2.918 0.467 -0.445", "H 3.348 0.176 -2.483", "H 0.474 1.571 -3.452", "H 0.354 0.043 -3.179", "H 0.608 -1.810 -1.794", "H 3.301 -0.752 -3.810"]}, "run_times": ["search by a learned potential (OrbMol-v2) plus a model of solvation (42 atoms): 1,725 s on 32 vCPUs (AMD EPYC).", "convergence of saddles, with the descents to their ends, by B3LYP-D4 in C-PCM water, in PySCF, 5 runs (42 atoms): 3,082 to 5,747 s each on 32 vCPUs (AMD EPYC, Intel Xeon).", "relaxation of the lowest candidates by B3LYP-D4 in C-PCM water, in PySCF, 3 runs (42 atoms): 2,102 to 2,372 s each on 32 vCPUs (AMD EPYC, Intel Xeon).", "vibrations by B3LYP-D4 in C-PCM water, in PySCF, 17 runs (27 to 42 atoms): 934 to 3,116 s each on 32 vCPUs (AMD EPYC, Intel Xeon).", "def2-TZVPD single points in PySCF, in four functionals in SMD water, and in ωB97M-V also in C-PCM and a vacuum, 7 runs (42 atoms): 1,731 to 2,677 s each on 16 vCPUs (AMD EPYC, Intel Xeon).", "search by a learned potential (OrbMol-v2) plus a model of solvation, 3 runs (15 to 28 atoms): 46 to 351 s each on 16 vCPUs (AMD EPYC, Intel Xeon).", "relaxation of the lowest candidates by B3LYP-D4 in C-PCM water, in PySCF, 2 runs (27 to 28 atoms): 264 to 697 s each on 16 vCPUs (AMD EPYC).", "relaxation of the lowest candidates by B3LYP-D4 in C-PCM water, in PySCF, 3 runs (3 to 15 atoms): 17 to 183 s each on 4 vCPUs (AMD EPYC).", "vibrations by B3LYP-D4 in C-PCM water, in PySCF, 3 runs (3 to 15 atoms): 7 to 344 s each on 4 vCPUs (AMD EPYC).", "search by a learned potential (OrbMol-v2) plus a model of solvation, 2 runs (3 to 4 atoms): 10 to 60 s each on 4 vCPUs (AMD EPYC).", "def2-TZVPD single points in PySCF, in four functionals in SMD water, and in ωB97M-V also in C-PCM and a vacuum, 2 runs (27 to 28 atoms): 542 to 687 s each on 8 vCPUs (AMD EPYC, Intel Xeon).", "def2-TZVPD single points in PySCF, in four functionals in SMD water, and in ωB97M-V also in C-PCM and a vacuum, 3 runs (3 to 15 atoms): 18 to 175 s each on 4 vCPUs (AMD EPYC)."]}